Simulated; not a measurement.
{"formula": "CsTl5Br6", "space_group": "C2/m", "property": "relaxed structure and formation energy", "method": {"name": "r²SCAN+rVV10", "program": "our DFT code"}, "notes": ["A learned potential took the relaxation's first steps, and DFT finished it. No distortion of lower symmetry was looked for, except any that an order of spins or orbitals brings, so the crystal may be unstable against one.", "The values with spin–orbit coupling rest on a further run, with no atom moved. All the others leave it out. In our tests on six compounds, our DFT code and VASP differed by 0.01 eV per atom on average in the coupling's effect on the formation energy.", "The hull is built from a list of measured and predicted phases of these elements, in the same method. Most of those were relaxed by a learned potential and then loosely by DFT, which in a few left the potential's cell as it was.", "Without spin–orbit coupling, which lowers free atoms of Tl, Pb, Bi and Po, the cohesive energy is too high.", "A label such as Tl1 counts that element's sites, in the structure's order.", "The formation energy is relative to bcc Cs, hcp Tl and solid Br₂.", "Our list of phases has no other structure of this formula, so none was compared.", "Without spin–orbit coupling, the gap in r²SCAN+rVV10 of a halide of Tl or Pb is typically about 10% too narrow.", "With spin–orbit coupling a gap in r²SCAN+rVV10 is usually too narrow, so it needn't be nearer the real one than the gap without."], "structure": {"cell": {"a": 8.245, "b": 14.091, "c": 8.209, "beta": 109.13}, "sites": [["Cs", "2a", 0, 0, 0], ["Tl", "2d", 0, 0.5, 0.5], ["Tl", "4g", 0, 0.3306, 0], ["Tl", "4h", 0, 0.1604, 0.5], ["Br", "4i", 0.2725, 0, 0.7551], ["Br", "8j", 0.2358, 0.3249, 0.7364]], "relaxed_in": "r²SCAN+rVV10", "before_relaxation": {"source": "a calculated one from the Alexandria database", "space_group": "C2/m", "cell": {"a": 8.418, "b": 14.521, "c": 8.392, "beta": 109.48}, "sites": [["Cs", "2a", 0, 0, 0], ["Tl", "2d", 0, 0.5, 0.5], ["Tl", "4g", 0, 0.3335, 0], ["Tl", "4h", 0, 0.1655, 0.5], ["Br", "4i", 0.2668, 0, 0.7491], ["Br", "8j", 0.2385, 0.3258, 0.7409]]}}, "values": {"formation_energy_eV_per_atom": -1.098, "energy_above_hull_meV_per_atom": 41, "cohesive_energy_eV_per_atom": 2.88, "band_gap_eV": 2.85, "gap_is_direct": false, "least_direct_gap_eV": 2.88, "density_g_per_cm3": 6.02, "volume_Å3_per_atom": 37.55, "magnetic_order": "none", "formation_energy_with_spin_orbit_eV_per_atom": -1.026, "band_gap_with_spin_orbit_eV": 2.58, "least_direct_gap_with_spin_orbit_eV": 2.61, "dimensions_of_bonding": 3, "is_polar": false, "nearest_neighbours_Å": {"Tl–Br": 3.23, "Cs–Br": 3.47}, "neighbours": {"Cs": "6 Br (2 at 3.47 and 4 at 3.53 Å) [CsBr₆ octahedron]", "Tl1": "6 Br (2 at 3.24 and 4 at 3.34 Å) [TlBr₆ octahedron, angles 85 to 95°]", "Tl2": "6 Br (2 at 3.28, 2 at 3.34 and 2 at 3.35 Å) [TlBr₆ octahedron, angles 87 to 98°]", "Tl3": "6 Br (2 at 3.23, 2 at 3.36 and 2 at 3.39 Å) [TlBr₆ octahedron, angles 86 to 96°]", "Br1": "5 Tl (1 at 3.24, 2 at 3.28 and 2 at 3.39 Å) and 1 Cs at 3.47 Å", "Br2": "5 Tl at 3.23 to 3.36 Å and 1 Cs at 3.53 Å"}, "lowest_mixture_of_other_formulas": [{"formula": "TlBr", "space_group": "Pm-3m", "share_of_atoms": 0.833, "formation_energy_eV_per_atom": -0.954, "structure_is_from": "the Materials Project"}, {"formula": "CsBr", "space_group": "Pm-3m", "share_of_atoms": 0.167, "formation_energy_eV_per_atom": -2.06, "structure_is_from": "the Materials Project"}], "energy_above_that_mixture_meV_per_atom": 41}, "notes_on_the_results": {"notes": ["Through their 6 Br, Tl1 and Tl3 each share edges with 10 Tl, and corners with 4 Tl (Tl–Br–Tl 173 to 174°). Through its 6 Br, Tl2 shares edges with 9 Tl, and corners with 6 Tl (Tl–Br–Tl 173 to 174°). That count leaves out Cs.", "The relaxed crystal is itself among the listed phases, one from Alexandria.", "No moments survive from a start with parallel spins.", "The band gap is indirect, from Γ to the zone-boundary point k = (0, 1, 0). The least direct gap lies at the zone-boundary point k = (0, 1, 0). Here k is in the reciprocal axes of the conventional cell."], "on_the_method": {"known_error": "On compounds with a large volume per atom in our tests, it missed measured formation enthalpies by 0.06 eV per atom and volumes by 1.7% on average. Its competing phases and elements may have used any of our builds. Put on one zero, their energies agreed within 0.13 meV per atom in nine of ten, but about one magnetic run in fifty ended in another state."}}, "run_times": {"relaxation_and_ground_state": ["The learned potential PET-MAD, first guess at the structure, which DFT may not use (12 atoms): 9 s on 4 vCPUs (AMD EPYC).", "Our DFT code, r²SCAN+rVV10 single point, 2 runs (12 atoms): 10 s (16 k-points) and 27 s (3×3×3 k-mesh, spin-polarised) on 4 vCPUs (Intel Xeon).", "Our DFT code, r²SCAN+rVV10 relaxation, 2 runs (12 atoms): 10 s (100 k-points, 2 steps) and 14 s (3×3×3 k-mesh, 6 steps) on 16 vCPUs (Intel Xeon).", "Our DFT code, r²SCAN+rVV10 single point with band energies, 2 runs (12 atoms, 3×3×3 k-mesh): 9 s (bands at 75 k-points) and 10 s (bands at 40 k-points) on 16 vCPUs (Intel Xeon).", "Our DFT code, r²SCAN+rVV10+SOC single point with band energies, 2 runs (12 atoms, 16 k-points): 15 s (with a search for the band edges over many further k-points) and 17 s (bands at 8 k-points) on 16 vCPUs (Intel Xeon).", "Together these used 23 vCPU-minutes."]}}